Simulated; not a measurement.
{"material": "amorphous SiO₂/largely crystalline HfO₂ with an oxide layer of 50% Mo and 50% Zr", "family": "dipole layers between amorphous silica and largely crystalline hafnia", "design": {"dopant": "Zr", "codopant": "Mo", "share": 50}, "added_cations_1e14_per_cm2": {"Mo": 3.63, "Zr": 3.63}, "method": "Learned potentials made this structure. NEP89 quenched the two films, and PET-MAD relaxed them, and then, with every mass set to 25 u, melted the middle of the stack at 5000 K, held it at 3200 K for 4.5 ps, cooled it to 1400 K in 9 ps and then to 100 K, and relaxed it. r²SCAN at 500 eV (PAW, Γ point, dipole correction) then relaxed it for up to 12 steps, towards 0.12 eV/Å. Atoms tagged 0 stayed where the potentials put them, and those tagged 2 moved as one body. The undoped stacks' and crystalline oxides' values were calculated beforehand in the DFT code, with the same PAW files. A threshold shift is the vacuum step of a blank, which is the same stack with a layer of HfO₂, less this stack's.", "check_against_measurements": "This method missed its check: for six elements, differences between mean shifts were 0.32 V off, where 0.25 was allowed and predicting no change gives 0.44. That supports a large change's direction, and not its size. The other quantities are unchecked. No measured shift was compared for Mo. No measured shift was compared for Zr.", "limits": "There is no silicon channel, gate metal or fixed charge, and the layer was put at the interface by hand. The potentials have no explicit long-range electrostatics. PET-MAD's energies favour large dipoles more than r²SCAN's do, so it probably exaggerates differences between layers. The slab's free faces can set its gap. The melt's height is fixed by an assumed volume for each oxide, which the added thickness mostly repeats.", "note": "This is one small glass. Its step scatters from glass to glass by 0.6 to 1.2 V, depending on the layer, so only the mean of many is a prediction. A state's shares are as the DFT code divides it among the atoms, and another division would give other shares.", "zero_of_the_shifts": "The blank only adds HfO₂ to HfO₂, which should shift nothing, yet its vacuum step lies 0.26 ± 0.05 V from that of the stack with no layer, for an unknown cause. So the zero of these shifts is unsure by about that much, and those from the blank were mostly more negative than the measured ones. This layer's mean shift is negative from the blank and positive from the stack with no layer, so the calculation doesn't show which way it moves a threshold.", "threshold_shift_of_all_cells_V": {"mean": -0.153, "standard_error": 0.071, "cells": 123, "mean_from_the_stack_with_no_layer": 0.115}, "r2SCAN": {"vacuum_step_hafnia_less_silica_eV": -0.889, "slab_gap_eV": 2.195, "highest_filled_state_shares": {"O": 0.94, "Si": 0.0, "Hf": 0.05, "Mo": 0.0, "Zr": 0.0}, "lowest_empty_state_shares": {"O": 0.37, "Si": 0.0, "Hf": 0.02, "Mo": 0.57, "Zr": 0.04}, "threshold_shift_V": -0.079, "largest_force_left_eV_per_angstrom": 0.097, "dopants": {"Mo": {"effective_coordination_number": 4.42, "oxygen_bond_angstrom": 1.805, "share_of_its_oxygens_on_Si": 0.17, "share_of_its_oxygens_on_Hf": 0.44}, "Zr": {"effective_coordination_number": 5.22, "oxygen_bond_angstrom": 2.075, "share_of_its_oxygens_on_Si": 0.24, "share_of_its_oxygens_on_Hf": 0.48}}, "Si_O_Si_bridges": 44, "oxygens_on_one_Si": 8, "O_O_bonds": 0}, "structure_from_the_learned_potentials": {"cell_angstrom": [10.5, 10.5, 30.0], "elements": "O O O Si O O Si O O Si Si Si O O Si Si O Si O Si O Si Si Si O O Si O Si O O O Si Si O O Si O O Si O O Si O O O O O O O O O O Si O Si Si O O Si O O O O O O O O Si O O O O Hf Hf O O O O O O O O Hf Hf O O Hf O O O Hf O O O O Hf Hf O O O O Hf O Hf O O O Hf O Hf Hf O O O O O Hf Hf Hf O O O Hf Hf O O Hf O Hf O O O Hf O Hf O O O O Hf O Hf O O Mo O Zr O O O O O O O Zr O Mo Zr O O O O Mo O Zr Mo O O O O O", "tags": "0110111100111100010000100000110111010111101111010000110011100111100010102121122122212112121111111122221112222122121112211221221112222211211222111111111111111111111111111111", "positions_angstrom": [[9.99, 1.163, 5.305], [7.617, 3.73, 10.174], [3.794, 8.773, 13.043], [6.334, 0.602, 7.095], [10.216, 8.228, 9.244], [7.812, 5.708, 12.75], [0.242, 6.666, 11.903], [0.581, 10.282, 10.482], [8.33, 4.993, 7.798], [7.31, 4.896, 9.062], [1.131, 2.849, 8.686], [4.4, 8.807, 9.726], [8.409, 9.741, 10.503], [0.207, 3.566, 9.778], [10.016, 8.405, 7.686], [2.273, 7.023, 6.915], [2.165, 5.665, 6.017], [6.737, 6.142, 11.586], [5.89, 4.426, 8.381], [10.462, 2.546, 6.094], [2.137, 4.033, 8.086], [7.879, 7.685, 5.872], [4.113, 4.804, 11.985], [8.198, 4.75, 6.181], [9.816, 9.944, 7.185], [5.176, 10.099, 6.543], [4.969, 8.501, 6.765], [7.59, 0.715, 6.076], [7.466, 2.657, 11.399], [7.296, 6.24, 10.039], [8.616, 7.689, 7.309], [3.812, 6.08, 12.96], [10.356, 3.632, 11.326], [9.91, 9.141, 10.532], [2.608, 6.528, 8.44], [10.029, 5.218, 11.554], [9.007, 10.452, 5.86], [0.948, 2.958, 12.25], [3.182, 4.932, 10.65], [6.982, 10.373, 10.065], [4.07, 3.427, 12.811], [3.49, 7.952, 6.32], [4.667, 7.456, 13.146], [9.894, 8.036, 11.729], [6.896, 1.308, 10.765], [5.619, 9.578, 10.472], [8.546, 9.016, 5.108], [1.92, 1.898, 14.378], [6.987, 0.029, 8.46], [0.841, 7.789, 6.964], [8.214, 6.169, 5.338], [1.482, 3.083, 5.734], [3.946, 7.453, 10.502], [5.236, 2.653, 13.681], [6.249, 7.796, 6.027], [5.566, 3.624, 6.982], [2.785, 6.401, 10.049], [6.028, 7.444, 12.241], [2.003, 1.602, 9.195], [2.477, 4.132, 6.502], [10.492, 2.224, 7.677], [6.622, 2.833, 12.783], [2.96, 0.714, 11.455], [3.051, 9.674, 9.421], [5.193, 7.337, 14.736], [5.664, 2.043, 7.295], [4.088, 3.887, 6.354], [4.992, 8.235, 8.354], [2.122, 0.311, 10.162], [6.736, 4.058, 5.934], [1.506, 6.831, 10.947], [9.41, 3.754, 5.751], [3.625, 0.509, 22.878], [8.882, 0.421, 20.762], [2.213, 5.766, 23.363], [7.988, 2.242, 21.172], [3.239, 7.686, 19.393], [8.833, 2.267, 24.843], [8.835, 9.263, 24.844], [7.657, 5.669, 21.26], [1.098, 0.516, 23.078], [6.349, 4.018, 23.078], [0.776, 9.267, 24.89], [4.543, 7.556, 20.888], [10.129, 0.516, 24.47], [3.868, 5.172, 16.16], [4.644, 9.308, 17.254], [2.214, 9.266, 23.363], [2.573, 2.24, 21.187], [8.834, 5.768, 24.845], [0.239, 6.477, 13.549], [6.755, 5.723, 19.152], [0.344, 3.354, 20.179], [7.69, 9.397, 21.339], [5.041, 5.434, 20.449], [0.963, 10.373, 13.114], [1.255, 7.511, 20.438], [6.824, 2.338, 19.194], [8.877, 7.51, 22.886], [3.584, 9.264, 24.836], [8.877, 0.511, 22.887], [0.775, 2.267, 24.891], [4.523, 3.375, 17.048], [8.081, 4.019, 19.278], [9.288, 4.345, 20.832], [6.35, 0.518, 23.078], [3.624, 4.013, 22.88], [1.096, 4.016, 23.075], [4.877, 7.516, 24.465], [8.996, 9.537, 16.557], [7.465, 9.267, 23.371], [2.212, 2.267, 23.363], [2.118, 9.062, 21.322], [6.023, 2.266, 24.891], [5.637, 1.62, 17.582], [9.921, 8.893, 20.294], [2.911, 10.266, 15.471], [4.876, 0.515, 24.463], [10.129, 4.016, 24.469], [4.874, 0.389, 16.123], [6.57, 10.1, 15.307], [1.098, 7.515, 23.077], [6.35, 7.518, 23.08], [3.603, 4.143, 20.68], [4.877, 4.016, 24.464], [6.024, 5.766, 24.892], [8.362, 6.883, 18.818], [2.813, 9.126, 18.014], [3.129, 3.545, 18.822], [7.464, 2.267, 23.37], [3.582, 2.264, 24.833], [3.584, 5.767, 24.835], [0.777, 5.765, 24.89], [10.129, 7.515, 24.469], [3.362, 1.81, 16.613], [8.389, 7.567, 20.692], [3.626, 7.512, 22.878], [0.966, 8.074, 18.492], [1.187, 10.233, 17.248], [8.874, 4.014, 22.887], [7.464, 5.767, 23.372], [6.023, 9.268, 24.891], [4.035, 0.662, 20.824], [10.184, 6.194, 20.79], [7.863, 0.61, 19.08], [9.176, 5.495, 14.011], [9.082, 2.613, 11.792], [10.065, 9.495, 18.256], [1.067, 2.441, 17.259], [10.354, 1.013, 15.416], [7.971, 1.786, 16.126], [2.931, 0.374, 19.177], [5.387, 3.207, 15.189], [9.576, 3.84, 14.27], [10.495, 0.679, 19.443], [10.491, 1.515, 13.369], [5.635, 4.976, 11.472], [1.581, 1.225, 16.031], [2.951, 0.058, 13.323], [8.633, 6.127, 15.468], [6.35, 7.517, 20.126], [8.649, 0.492, 13.652], [2.84, 7.591, 16.528], [8.232, 0.281, 15.405], [5.571, 6.682, 17.599], [1.492, 2.104, 19.258], [4.405, 6.834, 16.307], [5.216, 2.255, 20.448], [4.724, 1.109, 13.931], [2.434, 5.804, 21.183], [4.924, 9.476, 21.0], [5.904, 4.06, 18.245]]}, "structure_after_r2SCAN": {"cell_angstrom": [10.5, 10.5, 30.0], "elements": "O O O Si O O Si O O Si Si Si O O Si Si O Si O Si O Si Si Si O O Si O Si O O O Si Si O O Si O O Si O O Si O O O O O O O O O O Si O Si Si O O Si O O O O O O O O Si O O O O Hf Hf O O O O O O O O Hf Hf O O Hf O O O Hf O O O O Hf Hf O O O O Hf O Hf O O O Hf O Hf Hf O O O O O Hf Hf Hf O O O Hf Hf O O Hf O Hf O O O Hf O Hf O O O O Hf O Hf O O Mo O Zr O O O O O O O Zr O Mo Zr O O O O Mo O Zr Mo O O O O O", "tags": "0110111100111100010000100000110111010111101111010000110011100111100010102121122122212112121111111122221112222122121112211221221112222211211222111111111111111111111111111111", "positions_angstrom": [[9.99, 1.163, 5.305], [7.651, 3.746, 10.162], [3.843, 8.937, 13.039], [6.334, 0.602, 7.095], [10.227, 8.268, 9.245], [7.851, 5.838, 12.756], [0.254, 6.738, 11.874], [0.653, 10.295, 10.518], [8.33, 4.993, 7.798], [7.31, 4.896, 9.062], [1.137, 2.85, 8.685], [4.438, 8.852, 9.727], [8.45, 9.789, 10.487], [0.246, 3.571, 9.794], [10.016, 8.405, 7.686], [2.273, 7.023, 6.915], [2.165, 5.665, 6.017], [6.775, 6.245, 11.573], [5.89, 4.426, 8.381], [10.462, 2.546, 6.094], [2.137, 4.033, 8.086], [7.879, 7.685, 5.872], [4.174, 4.953, 12.088], [8.198, 4.75, 6.181], [9.816, 9.944, 7.185], [5.176, 10.099, 6.543], [4.969, 8.501, 6.765], [7.59, 0.715, 6.076], [7.557, 2.702, 11.409], [7.32, 6.261, 10.017], [8.616, 7.689, 7.309], [3.94, 6.256, 13.048], [10.407, 3.739, 11.335], [9.952, 9.2, 10.528], [2.608, 6.528, 8.44], [10.022, 5.323, 11.478], [9.007, 10.452, 5.86], [1.026, 3.234, 12.332], [3.214, 5.025, 10.76], [7.021, 10.418, 10.069], [4.177, 3.603, 12.963], [3.49, 7.952, 6.32], [4.778, 7.657, 13.168], [9.925, 8.119, 11.741], [6.983, 1.341, 10.797], [5.654, 9.629, 10.466], [8.546, 9.016, 5.108], [2.122, 2.159, 14.492], [6.987, 0.029, 8.46], [0.841, 7.789, 6.964], [8.214, 6.169, 5.338], [1.482, 3.083, 5.734], [3.968, 7.51, 10.503], [5.377, 2.766, 13.719], [6.249, 7.796, 6.027], [5.566, 3.624, 6.982], [2.814, 6.453, 10.062], [6.089, 7.581, 12.182], [2.02, 1.614, 9.184], [2.477, 4.132, 6.502], [10.492, 2.224, 7.677], [6.709, 2.95, 12.765], [2.986, 0.821, 11.482], [3.106, 9.74, 9.441], [5.43, 7.692, 14.704], [5.664, 2.043, 7.295], [4.088, 3.887, 6.354], [4.992, 8.235, 8.354], [2.173, 0.36, 10.194], [6.736, 4.058, 5.934], [1.529, 6.915, 10.938], [9.41, 3.754, 5.751], [4.208, 0.823, 23.029], [9.353, 0.762, 20.914], [2.796, 6.079, 23.514], [8.592, 2.613, 21.326], [3.762, 8.009, 19.519], [9.416, 2.581, 24.994], [9.418, 9.577, 24.995], [8.178, 5.968, 21.397], [1.681, 0.83, 23.229], [6.932, 4.331, 23.229], [1.359, 9.58, 25.041], [5.051, 7.872, 21.018], [10.712, 0.829, 24.621], [4.489, 5.488, 16.195], [4.956, 9.622, 17.188], [2.797, 9.579, 23.515], [3.135, 2.539, 21.324], [9.417, 6.081, 24.996], [0.266, 6.547, 13.52], [7.261, 6.072, 19.173], [0.842, 3.604, 20.378], [8.225, 9.695, 21.497], [5.57, 5.709, 20.459], [1.004, 10.666, 13.263], [1.75, 7.794, 20.634], [7.321, 2.628, 19.076], [9.46, 7.824, 23.037], [4.167, 9.577, 24.987], [9.46, 0.825, 23.038], [1.358, 2.58, 25.042], [4.87, 3.698, 17.219], [8.534, 4.349, 19.358], [9.733, 4.582, 20.955], [6.933, 0.832, 23.229], [4.207, 4.327, 23.031], [1.679, 4.329, 23.226], [5.46, 7.829, 24.616], [9.35, 9.949, 16.799], [8.048, 9.581, 23.522], [2.795, 2.581, 23.514], [2.681, 9.347, 21.472], [6.606, 2.58, 25.042], [5.866, 1.937, 17.705], [10.462, 9.155, 20.51], [3.126, 10.561, 15.527], [5.46, 0.829, 24.615], [10.712, 4.329, 24.62], [5.099, 0.785, 16.11], [6.957, 10.68, 15.69], [1.682, 7.829, 23.228], [6.933, 7.831, 23.231], [4.144, 4.443, 20.809], [5.46, 4.329, 24.615], [6.607, 6.079, 25.043], [8.899, 7.317, 18.928], [3.245, 9.402, 18.162], [3.597, 3.858, 18.943], [8.047, 2.581, 23.521], [4.165, 2.578, 24.985], [4.167, 6.081, 24.986], [1.36, 6.078, 25.041], [10.712, 7.829, 24.62], [3.616, 2.156, 16.696], [8.893, 7.852, 20.859], [4.209, 7.825, 23.03], [1.446, 8.319, 18.673], [1.557, 10.487, 17.401], [9.457, 4.328, 23.038], [8.047, 6.08, 23.523], [6.606, 9.582, 25.042], [4.589, 0.976, 20.936], [10.699, 6.446, 20.925], [8.264, 0.864, 19.284], [9.2, 5.627, 14.029], [9.168, 2.708, 11.813], [10.485, 9.66, 18.475], [1.391, 2.681, 17.492], [10.605, 1.441, 15.69], [8.358, 2.232, 16.939], [3.425, 0.654, 19.319], [5.632, 3.163, 15.266], [9.614, 3.98, 14.313], [10.956, 0.916, 19.608], [10.646, 1.868, 13.61], [5.671, 5.086, 11.499], [1.89, 1.503, 16.202], [3.01, 0.234, 13.384], [8.664, 6.241, 15.494], [6.857, 7.802, 20.248], [8.764, 1.182, 14.127], [3.256, 7.77, 16.745], [8.59, 0.852, 15.916], [6.111, 7.088, 17.625], [1.955, 2.346, 19.439], [4.869, 7.195, 16.388], [5.769, 2.551, 20.471], [4.874, 1.212, 13.9], [3.016, 6.119, 21.333], [5.446, 9.779, 21.138], [6.4, 4.426, 18.178]]}, "run_times": ["melt and quench of 2 cells with the learned potential PET-MAD, 64 runs (172 atoms): 2,144 to 6,633 s each on 4 vCPUs (AMD EPYC, Intel Xeon).", "r²SCAN relaxation, 127 runs (172 atoms): 118 to 975 s each on 16 vCPUs (AMD EPYC, Intel Xeon).", "HSE06 single point, 4 runs (172 atoms): 532 to 841 s each on 16 vCPUs (AMD EPYC)."]}